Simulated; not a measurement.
{"formula": "Y3Ni13B2", "space_group": "P6/mmm", "property": "vacancy", "of": {"defect": "Y vacancy", "site": ["Y", "1a", 0, 0, 0], "charge": 0}, "method": {"name": "r²SCAN supercell, relaxed in a fixed cell", "program": "dft", "known_error": "In 25 pure metals the vacancy's energy was 0.3 eV from the measured one on average and up to 1.1 eV off; no alloy or metallic compound was checked, and of magnetic compounds only two oxides, whose O vacancies were 0.3 and 0.9 eV too high."}, "notes": ["It is in an antiferromagnetic supercell of 108 atoms that repeats every 8.5 Å.", "In the compound the chemical potential of Y is at most its element's, and wherever it is lower, the vacancy costs less by as much.", "An element's sites are numbered in the order in which the structure lists them."], "caution": "The crystal's structure or ground state is in some doubt; see the notes after the results.", "values": {"formation_energy_with_its_atom_put_in_its_element_eV": 3.83, "the_same_with_no_atom_moved_eV": 4.13, "element_as": "hcp Y (space group P6_3/mmc, ferromagnetic in r²SCAN, unlike the real metal; the moments lower that metal by about 40 meV per Y atom)", "change_of_net_moment_muB": 0.0}, "structure": {"cell": {"a": 4.911, "c": 10.795}, "sites": [["Y", "1a", 0, 0, 0], ["Y", "2e", 0, 0, 0.3272], ["Ni", "3g", 0.5, 0, 0.5], ["Ni", "4h", "1/3", "2/3", 0.3198], ["Ni", "6i", 0.5, 0, 0.1338], ["B", "2c", "1/3", "2/3", 0]], "relaxed_in": "r²SCAN", "starting_structure": "a calculated one from the Materials Project"}, "ground_state": {"method": "r²SCAN", "program": "dft", "energy_above_hull_meV_per_atom": 2, "magnetic_order": "antiferromagnetic", "kind_of_order_is_decided_in_this_method": false}, "notes_on_the_results": {"notes": ["Of the sites that DFT relaxed, the cheapest is Y1.", "Relaxing moves the nearest atoms: 6 B by 0.02 Å outwards; 12 Ni by 0.05 Å inwards.", "A learned potential (PET-OMat) gave DFT its first guesses, and found no other low minimum by pushing the atoms around this vacancy. Also relaxed: Y2, 0.84 eV higher (its largest move is Ni's 0.30 Å). That comparison is only on the relaxation's coarser k-points.", "The remaining notes are on the crystal's structure and ground state.", "The magnetic order is undecided, since the lowest states are too close to rank with confidence. DFT often gives a metal weak moments that the real one lacks, so this one's may not be real."]}, "run_times": {"this_property": ["The learned potential PET-OMat, relaxations of a supercell with a vacancy (107 atoms, 2 defect positions): 52 s on 16 vCPUs (Intel Xeon).", "r²SCAN relaxation in a fixed cell, 4 runs (32 k-points, spin-polarised): from 4.0 min (108 atoms, 6 steps) to 12 min (107 atoms, 8 steps) on 16 vCPUs, summing to 29 min.", "r²SCAN single point, 5 runs (spin-polarised): from 60 s (36 atoms, 96 k-points) to 11 min (107 atoms, 147 k-points) on 16 vCPUs (Intel Xeon), summing to 23 min.", "Together these used 14 vCPU-hours.", "Its runs, timed or not, include those on the perfect crystal, but not any shared ones behind its element's energy."]}}